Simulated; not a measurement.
{"property": "capture of carriers at a defect's level", "host": "Hf₀.₅Zr₀.₅O₂ in hafnia's polar orthorhombic form, with Hf and Zr in alternate (001) planes", "formula": "HfZrO4", "space_group": "Pc", "defect": "Al on a site of Zr next to W on a site of Hf", "symbol": "Al_Zr–W_Hf", "level": "(+2/+1)", "series": ["Capture at the levels of Al_Zr–W_Hf in Hf₀.₅Zr₀.₅O₂ in hafnia's polar orthorhombic form, with Hf and Zr in alternate (001) planes", "Capture at the (+2/+1) level of Al_Zr in Hf₀.₅Zr₀.₅O₂ in hafnia's polar orthorhombic form, with Hf and Zr in alternate (001) planes, alone and with a neighbouring defect", "Capture at the (+2/+1) level of W_Hf in Hf₀.₅Zr₀.₅O₂ in hafnia's polar orthorhombic form, with Hf and Zr in alternate (001) planes, alone and with a neighbouring defect"], "method": "Every value is calculated by DFT, and not measured, in our plane-wave PAW DFT code. Each is under its method's name: the screened hybrid HSE06; DD-r²SCAN, which is r²SCAN with a share of 1/ε∞ = 0.205 of unscreened exact exchange; the middle-range hybrid HISS; or plain r²SCAN, whose gap is too narrow. The cell has 144 sites, on r²SCAN's lattice, with one mean-value k-point and smooth cutoffs centred on 510 eV (HSE06 and HISS) and 540 eV (DD-r²SCAN and r²SCAN). Each charge's start came from a search of many sites, shapes and spins in r²SCAN and HSE06, on an earlier build. HSE06 relaxed those starts. To find two states that a downhill path joins, one charge's structure is then given the other charge and relaxed. Each method relaxed both states at those spins, and followed each along the line through the minima, with closed shells kept unpolarised. Lower electronic states were searched for at both minima's structures, and not at the other points. The points take a looser SCF tolerance than the default, which moved a test's energy by under 0.2 meV. Where the carrier leaves its orbital on the defect, the difference of the two curves is extended as a straight line. Levels have Kumagai and Oba's correction (Phys. Rev. B 89, 195205), and count from that method's own band edges. The ions beyond the cell are added, as a second vibration that a point charge displaces, to the relaxation energies, Huang–Rhys factors, light, barriers and cross-sections. Cross-sections follow Alkauskas, Yan and Van de Walle (Phys. Rev. B 90, 075202), on each method's anharmonic curves. All take HSE06's electron–phonon coupling with the bands within 26 meV of the edge, uncorrected for the cell's charge, and a point charge's Sommerfeld factor at HSE06's harmonic mean mass. That analysis is by our own code. There is no spin–orbit coupling, dispersion term, vibrational entropy or narrowing of the gap by vibrations.", "lab_check": {"result": "This kind missed most of the marks that were set before it was compared with measurements. Only its levels passed. The figures are HSE06's, mostly for Si, Ge and GaN, and no gate oxide or silicon nitride was checked.", "levels": "Passed in HSE06 and DD-r²SCAN, and missed in the other two. 55 of 57 were found, and missed by 0.13 eV on average (10% of the gap), and by up to 0.67. DD-r²SCAN's missed by 0.13, HISS's by 0.18 and r²SCAN's by 0.28. Differences within a host missed by 0.14 eV, which is 90% of their mean size, though those over 0.2 eV had the right sign in 93% of pairs. The only three in oxides (Ga₂O₃ and ZnO) were all about 0.4 eV too shallow (34 to 71% of their depth). HSE06's gaps of GaN and AlN are 8% too narrow, and the other hybrids' 5 to 16% too wide. Oxides' gaps may be further off.", "relaxation_energies": "Missed. 20 were too large by 0.17 eV on average (53% of the measured mean), as an offset and not a factor, and the other hybrids' were larger still. In GaN about 0.07 eV of that comes from how the measured ones are defined. Changes within a host were good to 28%, and those over 0.1 eV had the right sign in 96% of pairs. Ten phonon energies were 37% too low, largely as they leave out the ions beyond the cell.", "light": "Missed. All 16 energies were too low, by 0.45 eV on average (17%; DD-r²SCAN's missed by 12% and HISS's by 11%) and by up to 1.3 in ZnO, though changes over 0.2 eV within a host all had the right sign. Ten widths in GaN were within 11% on average, but their order was unreliable.", "cross_sections": "Missed badly. 30 of 44 got a value. The 16 that release under three times their relaxation energy were off by a median factor of 10, and by up to 10⁵. The other 14 were off by a median factor of about 6,000, and by up to 10¹⁰ or more, nearly all too low, as were all 7 at attractive centres.", "barriers": "Missed. The cross-sections' own had a value for only 11, which missed by 0.02 eV on average, or as much as their size. Of the 16 classical barriers on the curves, 8 were under 0.1 eV, and the rest were 0.12 to 2.3 eV. So a high barrier or a small cross-section here doesn't show that the real capture is slow."}, "known_error": "A random sample, of 69 levels of 25 defects, was repeated in HSE06 in a cell about twice as large, at one k-point. In gaps over 2 eV the levels moved by 0.3% of the gap on average, the relaxation energies by 1.5% of their mean and the barriers by 5% of theirs. In narrower gaps those were 1.3%, 7% and 27%, the last mostly in a few cases. Cross-sections typically moved under twofold, but at worst by over 10⁵ (in Ge). By the later, fuller set of those repeats, about one in nine distances between the minima, and one in seven Huang–Rhys factors, moved by 10% or more. Searching 26 crossings in all coordinates changed their barriers by about 20% of their mean, and lowered 5 by over 0.1 eV. In a small cell, VASP's HSE06 repeated 172 sums of the two relaxation energies to 0.3% of their mean in the wider gaps, and to 0.5% in the narrower. In one more it ended in another electronic state, and was 55% higher. A barrier that rests on an extended curve is rough. Searching 61 defects again, with three times the random moves, found a lower state at 7 of their 183 stable charges (4%).", "definitions": "Q is the mass-weighted distance along the straight line from the higher charge's minimum (x = 0) to the lower's (x = 1). A charge's relaxation energy is its energy at the other's structure above its own minimum. Its phonon energy is from the cell's curvature along Q about that minimum, and its Huang–Rhys factor counts the phonons in its relaxation. A barrier on the curves is the least classical energy at which the two states meet, with the carrier at its band's edge. Tunnelling or a crossing off the line can make a real activation energy far lower, and a repulsive centre's field adds to it. Marcus's is (released − λ)²/4λ, for the mean relaxation energy λ, where the two are within twofold. A capture is inverted if it releases more than the final charge's relaxation energy. Light's energies are vertical ones, between the level and that band's edge. They're given where they lie in the gap and both charges keep the carrier on the defect, and don't show that it glows. A width is at half height, for a Gaussian. It takes one vibration along the line for all those in the cell, and so is narrower than they would give wherever soft and stiff ones both take part. A cross-section is for direct capture by many phonons alone, into one final structure, and is the coefficient over √(3kT/m), with the density-of-states mass. It leaves out capture through excited or hydrogen-like states, other vibrations, Auger capture and light, so a real one can be far larger. The carrier is taken to be in its band, though many oxides trap holes by themselves. A host's atom between the sites, with an empty site beside it, has sometimes just swung aside by about 1 Å, with its bonds whole. A small v is a vacancy.", "notes_with_values_in_HSE06_unless_they_name_another_method": ["In this host HSE06 traps a hole with no defect, about 0.35 eV from its band's edge. So a defect binds one only by as much as its level is deeper than that."], "band_gap_eV": {"HSE06": 5.62, "DD-r²SCAN": 6.33, "HISS": 6.49, "r²SCAN": 4.47}, "level_above_valence_band_eV": {"HSE06": 0.75, "DD-r²SCAN": 1.17, "HISS": 1.31, "r²SCAN": 0.1}, "distance_between_the_minima_u½Å": {"HSE06": 3.32, "DD-r²SCAN": 3.44, "HISS": 3.49, "r²SCAN": 2.85}, "longest_move_of_an_atom_Å": {"HSE06": 0.22, "DD-r²SCAN": 0.21, "HISS": 0.23, "r²SCAN": 0.22}, "part_of_each_relaxation_energy_from_ions_beyond_the_cell_eV": 0.29, "states": [{"charge": 2, "net_spin_μB": 1, "structure_in_HSE06": "One Al lies 0.35 Å from a 7-fold site of Zr, with 6 O at 1.91 to 1.99 Å. One W lies on a 7-fold site of Hf, with 7 O at 1.83 to 2.20 Å. Those two atoms are 4.28 Å apart.", "relaxation_is_a_rough_one_from_an_extended_curve_in": "HSE06, DD-r²SCAN and r²SCAN", "relaxation_energy_eV": {"HSE06": 1.32, "DD-r²SCAN": 1.45, "HISS": 1.61, "r²SCAN": 1.01}, "phonon_energy_meV": {"HSE06": 28, "DD-r²SCAN": 29, "HISS": 30, "r²SCAN": 28}, "Huang_Rhys_factor": {"HSE06": 40.0, "DD-r²SCAN": 44.0, "HISS": 48.0, "r²SCAN": 29.0}}, {"charge": 1, "net_spin_μB": 0, "structure_in_HSE06": "One Al lies on a 7-fold site of Zr, with 6 O at 1.90 to 2.11 Å. One W lies on a 7-fold site of Hf, with 7 O at 1.82 to 2.27 Å. Those two atoms are 4.20 Å apart.", "relaxation_energy_eV": {"HSE06": 1.59, "DD-r²SCAN": 1.59, "HISS": 1.65, "r²SCAN": 1.41}, "phonon_energy_meV": {"HSE06": 34, "DD-r²SCAN": 33, "HISS": 33, "r²SCAN": 37}, "Huang_Rhys_factor": {"HSE06": 42.0, "DD-r²SCAN": 43.0, "HISS": 45.0, "r²SCAN": 34.0}}], "electron_capture": {"reaction": "Al_Zr–W_Hf(+2) + e⁻ → Al_Zr–W_Hf(+1)", "centre": "attractive", "energy_released_eV": {"HSE06": 4.86, "DD-r²SCAN": 5.16, "HISS": 5.19, "r²SCAN": 4.37}, "Marcus's_barrier_eV": {"HSE06": 2.0, "DD-r²SCAN": 2.18, "HISS": 1.94, "r²SCAN": 2.06}, "emitted_light_eV": {"HSE06": 3.27, "DD-r²SCAN": 3.57, "HISS": 3.53, "r²SCAN": 2.96}, "its_width_at_0_K_eV": {"HSE06": 0.6, "DD-r²SCAN": 0.58, "HISS": 0.59, "r²SCAN": 0.6}, "doubts_on_the_cross_section": "In HSE06 the capture releases over three times its relaxation energy, where one vibration gives far too little, and other routes usually take over. An attractive centre often captures much faster through its hydrogen-like states.", "direct_multiphonon_cross_section_at_300_K_cm²": {"HSE06": "under 1e-24", "DD-r²SCAN": "under 1e-24", "HISS": "under 1e-24", "r²SCAN": "under 1e-24"}, "in_HSE06": {"coupling_eV_per_u½Å": 0.01, "coupling_taken_at": "Al_Zr–W_Hf(+2)", "Sommerfeld_factor_at_300_K": 18.0}}, "hole_capture": {"reaction": "Al_Zr–W_Hf(+1) + h⁺ → Al_Zr–W_Hf(+2)", "centre": "repulsive", "energy_released_eV": {"HSE06": 0.75, "DD-r²SCAN": 1.17, "HISS": 1.31, "r²SCAN": 0.1}, "barrier_rests_on_an_extended_curve_in": "HSE06, DD-r²SCAN and r²SCAN", "barrier_on_the_curves_eV": {"HSE06": 0.07, "DD-r²SCAN": 0.02, "HISS": 0.02}, "Marcus's_barrier_eV": {"HSE06": 0.08, "DD-r²SCAN": 0.02, "HISS": 0.02, "r²SCAN": 0.26}, "absorbed_light_that_frees_the_carrier_eV": {"HSE06": 2.35, "DD-r²SCAN": 2.76, "HISS": 2.96, "r²SCAN": 1.51}, "direct_multiphonon_cross_section_at_300_K_cm²": {"HSE06": 5.2e-17, "DD-r²SCAN": 4.1e-16, "HISS": 3.9e-16, "r²SCAN": 6.8e-20}, "its_range_among_the_hybrids_in_decades": 0.9, "in_HSE06": {"coupling_eV_per_u½Å": 0.036, "coupling_taken_at": "Al_Zr–W_Hf(+2)", "Sommerfeld_factor_at_300_K": 0.016, "coefficient_at_300_K_cm³_per_s": 3.8e-10, "cross_section_cm²": {"150 K": 7.3e-18, "450 K": 1.3e-16}, "its_activation_energy_near_300_K_eV": 0.07}}, "agreement_between_methods": {"the_level_lies": {"in the gap's lower half": "HSE06, DD-r²SCAN, HISS and r²SCAN"}, "the_lower_barrier_on_the_curves_is": {"the hole's": "HSE06, DD-r²SCAN, HISS and r²SCAN"}, "the_electron's_capture_is": {"inverted": "HSE06, DD-r²SCAN, HISS and r²SCAN"}, "the_hole's_capture_is": {"not inverted": "HSE06, DD-r²SCAN, HISS and r²SCAN"}, "range_of_λ_among_the_hybrids_as_percent_of_its_mean": 11}, "atoms_in_HSE06": {"orbital_that_takes_the_carrier": "By Löwdin's projections at x = 0.5 and one k-point, which can make like atoms differ, it has 65% on O5 (mostly p) and 15% on O10 (mostly p), and 2% on the half of the atoms that is furthest from the defect.", "bonds_and_near_distances_that_change_most_Å_from_+2_to_+1": ["Zr2–O5 2.508 → 2.161", "O5–O10 2.38 → 2.62", "Hf1–O5 2.297 → 2.123", "O6–Al1 1.940 → 2.107", "O15–Hf1 2.195 → 2.329", "Zr1–O9 2.391 → 2.286", "Zr2–O14 2.051 → 2.155"], "columns": "atom | place at x = 0, in Å from the defect's middle | move to x = 1, in Å | moments at x = 0 and 1, in μB | Bader charges likewise", "nearest_atoms": ["Al1 | -1.61 0.01 1.41 | 0.06 -0.17 -0.08 | 0.01 0.00 | 2.59 2.59", "W1 | 1.61 -0.01 -1.41 | 0.04 0.00 0.02 | 0.00 0.00 | 3.24 3.23", "O1 | 0.75 -1.50 -2.01 | 0.04 0.02 -0.01 | 0.01 0.00 | -1.20 -1.20", "O2 | 0.53 1.07 -0.33 | 0.03 -0.01 -0.01 | 0.01 0.00 | -1.21 -1.21", "O3 | -1.94 -1.04 2.98 | -0.01 -0.03 -0.03 | 0.00 0.00 | -1.46 -1.47", "O4 | 2.52 1.23 -2.59 | 0.00 -0.01 0.00 | 0.00 0.00 | -1.27 -1.27", "O5 | -0.67 -1.40 0.46 | 0.13 -0.17 0.04 | 0.74 0.00 | -0.96 -1.47", "O6 | -2.66 1.27 2.44 | 0.01 -0.01 -0.02 | 0.00 0.00 | -1.46 -1.43", "O7 | -0.12 0.93 2.25 | 0.03 -0.04 -0.01 | 0.00 0.00 | -1.47 -1.46", "O8 | -2.22 1.20 -0.03 | 0.06 -0.08 -0.02 | 0.00 0.00 | -1.47 -1.47", "O9 | 1.97 -1.00 0.27 | 0.13 0.03 -0.01 | 0.04 0.00 | -1.26 -1.27", "O11 | 3.28 -0.98 -2.01 | 0.04 0.00 -0.02 | 0.00 0.00 | -1.31 -1.32", "O12 | 0.05 0.90 -2.64 | -0.02 0.02 -0.02 | 0.00 0.00 | -1.33 -1.34", "Zr1 | 3.96 -0.03 1.17 | 0.01 0.00 -0.01 | 0.00 0.00 | 2.75 2.74", "Zr2 | 1.31 -2.72 1.25 | -0.10 0.08 -0.05 | 0.01 0.00 | 2.74 2.75", "Hf1 | -1.10 -2.72 -1.37 | 0.02 0.06 0.13 | 0.00 0.00 | 2.79 2.78", "O13 | -5.73 -1.69 0.43 | -0.04 -0.01 0.00 | 0.01 0.00 | -1.36 -1.36", "O14 | 2.64 -3.74 2.44 | -0.01 0.02 -0.02 | 0.00 0.00 | -1.37 -1.39", "O15 | -2.61 -3.73 -2.60 | -0.02 -0.01 0.00 | 0.00 0.00 | -1.38 -1.38"]}, "curves_in_HSE06": {"columns": "x | Q in u½Å | the cell's energy in eV above its own minimum, of Al_Zr–W_Hf(+2) | of Al_Zr–W_Hf(+1). Brackets mark a point that the curve leaves out, as one charge's electrons are changing their state there or before it, and a dash one that wasn't obtained.", "points": ["-1.53 | -5.07 | 2.616 | (7.142)", "-1.14 | -3.77 | 1.412 | 5.324", "-0.75 | -2.50 | 0.606 | 3.711", "-0.37 | -1.21 | 0.141 | 2.339", "0.00 | 0.00 | 0.000 | 1.307", "0.25 | 0.83 | 0.065 | 0.761", "0.50 | 1.66 | 0.261 | 0.352", "0.75 | 2.49 | 0.576 | 0.092", "1.00 | 3.32 | (0.931) | 0.000", "1.31 | 4.35 | (1.103) | 0.162", "1.59 | 5.29 | – | 0.628", "1.86 | 6.18 | – | 1.433", "2.12 | 7.05 | – | 2.641"]}, "host_crystal": {"primitive_cell_Å": ["0.0000 5.0511 0.0000", "-0.0077 0.0000 5.0781", "5.2654 0.0000 -0.0080"], "supercell_matrix": [[-2, 1, -1], [1, -2, -1], [-1, -2, 1]], "nearest_image_Å": 12.5, "means_over_directions_in_r²SCAN": {"optical_permittivity": 4.88, "static_permittivity": 23.6, "mean_longitudinal_optical_phonon_meV": 83}, "masses_of_one_band_and_valley_in_HSE06": {"electron": {"density_of_states": 1.8, "harmonic_mean": 1.8}, "hole": {"density_of_states": 2.5, "harmonic_mean": 1.7}}}, "run_times": ["HSE06 relaxation and search for lower electronic states in our DFT code, 3 runs (144 atoms): 29 to 40 s each on one H100.", "HSE06 in our DFT code: both charges' relaxations, the points of both curves, and the searches for lower electronic states (144 atoms): 232 s on one H100.", "HSE06 relaxation of the perfect supercell, and band edges in the primitive cell, in our DFT code (144 atoms): 24 s on one H200.", "HSE06 electron–phonon couplings with the band edges in our DFT code (144 atoms): 149 s on one H100.", "DD-r²SCAN in our DFT code: both charges' relaxations, the points of both curves, and the searches for lower electronic states (144 atoms): 303 s on one H100.", "DD-r²SCAN relaxation of the perfect supercell, and band edges in the primitive cell, in our DFT code (144 atoms): 24 s on one H200.", "HISS in our DFT code: both charges' relaxations, the points of both curves, and the searches for lower electronic states (144 atoms): 359 s on one H100.", "HISS relaxation of the perfect supercell, and band edges in the primitive cell, in our DFT code (144 atoms): 34 s on one H200.", "r²SCAN in our DFT code: both charges' relaxations, the points of both curves, and the searches for lower electronic states (144 atoms): 1,039 s on 32 vCPUs (Intel Xeon 6975P-C).", "r²SCAN relaxation of the perfect supercell, and band edges in the primitive cell, in our DFT code (144 atoms): 17 s on 32 vCPUs (AMD EPYC)."]}